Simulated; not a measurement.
{"formula": "CsCrTe2O8", "space_group": "P-3", "property": "relaxed structure and formation energy", "method": {"name": "r²SCAN", "program": "dft", "known_error": "On oxides and halides in our tests, it missed measured formation enthalpies by 0.07 eV per atom and volumes by 1% on average. Its competing phases and elements may have used any of our builds. Put on one zero, their energies agreed within 0.13 meV per atom in nine of ten, but about one magnetic run in fifty ended in another state."}, "notes": ["A learned potential took the relaxation's first steps, and DFT finished it. No distortion of lower symmetry was looked for, except any that an order of spins or orbitals brings, so the crystal may be unstable against one.", "The values with spin–orbit coupling rest on a further run, with no atom moved and the spins started along c. All the others leave it out.", "The hull is built from a list of measured and predicted phases of these elements, in the same method. Most of those were relaxed by a learned potential and then loosely by DFT, which in a few left the potential's cell as it was.", "In our tests the cohesive energies of 22 transition metals missed by 0.4 eV per atom on average, and a compound carries its elements' errors in proportion.", "A label such as O1 counts that element's sites, in the structure's order.", "Our list of phases has no other structure of this formula, so none was compared.", "Its gap is called direct or indirect in the zone of the magnetic cell, which is twice as large as the crystal's primitive cell and folds its bands.", "r²SCAN can choose the wrong magnetic order, or give one to a crystal that really has none."], "caution": "Some of these results are doubtful; see the notes after them.", "structure": {"cell": {"a": 5.188, "c": 9.282}, "sites": [["Cs", "1a", 0, 0, 0], ["Cr", "1b", 0, 0, 0.5], ["Te", "2d", "1/3", "2/3", 0.3172], ["O", "2d", "1/3", "2/3", 0.1237], ["O", "6g", 0.0134, 0.3125, 0.3752]], "relaxed_in": "r²SCAN", "before_relaxation": {"source": "a calculated one from the Alexandria database", "space_group": "P-3", "cell": {"a": 5.301, "c": 9.469}, "sites": [["Cs", "1a", 0, 0, 0], ["Cr", "1b", 0, 0, 0.5], ["Te", "2d", "1/3", "2/3", 0.3169], ["O", "2d", "1/3", "2/3", 0.1245], ["O", "6g", 0.0181, 0.3137, 0.3742]]}}, "values": {"formation_energy_eV_per_atom": -1.361, "energy_above_hull_meV_per_atom": 177, "cohesive_energy_eV_per_atom": 3.98, "band_gap_eV": 1.69, "gap_is_direct": false, "least_direct_gap_eV": 1.83, "density_g_per_cm3": 4.36, "volume_Å3_per_atom": 18.03, "magnetic_order": "antiferromagnetic", "kind_of_order_is_decided_in_this_method": true, "net_moment_μB_per_formula_unit": 0.0, "formation_energy_with_spin_orbit_eV_per_atom": -1.351, "band_gap_with_spin_orbit_eV": 1.69, "dimensions_of_bonding": 3, "is_polar": false, "nearest_neighbours_Å": {"Te–O": 1.8, "Cr–O": 1.97, "Cs–O": 3.21}, "neighbours": {"Cs": "12 O (6 at 3.21 and 6 at 3.83 Å)", "Cr": "6 O at 1.97 Å [CrO₆ octahedron]", "Te": "4 O (1 at 1.80 and 3 at 1.84 Å) [TeO₄ tetrahedron]", "O1": "1 Te at 1.80 Å and 3 Cs at 3.21 Å", "O2": "1 Te at 1.84 Å, 1 Cr at 1.97 Å (Te–O–Cr 130°) and 1 Cs at 3.83 Å"}, "shortest_distances_of_other_pairs_Å": {"Cs–Te": 4.2}, "lowest_mixture_of_other_formulas": [{"formula": "Cs2CrTe3O12", "space_group": "R-3m", "share_of_atoms": 0.5, "formation_energy_eV_per_atom": -1.488, "structure_is_by_analogy": true}, {"formula": "Cr2TeO6", "space_group": "P4_2/mnm", "share_of_atoms": 0.25, "formation_energy_eV_per_atom": -1.886}, {"formula": "CsTe2O6", "space_group": "R-3m", "share_of_atoms": 0.25, "formation_energy_eV_per_atom": -1.29, "structure_is_from": "the Materials Project"}], "energy_above_that_mixture_meV_per_atom": 177}, "notes_on_the_results": {"notes": ["Through its 6 O, Cr shares corners with 6 Te. Through its 4 O, Te shares corners with 3 Cr. That count leaves out Cs.", "The formation energy is relative to bcc Cs, antiferromagnetic bcc Cr, trigonal Te and O₂ molecules.", "Without a U, the gap in r²SCAN of a compound with moments on an open d shell can be several times too narrow."]}, "run_times": {"relaxation_and_ground_state": ["The learned potential PET-OMat, first guess at the structure, which DFT may not use (12 atoms): 14 s on 4 vCPUs (AMD EPYC).", "r²SCAN single point, 4 runs (12 atoms): from 7 s (48 k-points, light settings) to 15 s (72 k-points, spin-polarised, light settings) on 4 vCPUs (Intel Xeon), summing to 46 s.", "r²SCAN single point, 6 runs (spin-polarised): from 7 s (24 atoms, 24 k-points, light settings) to 45 s (24 atoms, 128 k-points) on 16 vCPUs (Intel Xeon), summing to 97 s.", "r²SCAN relaxation (12 atoms, 48 k-points, spin-polarised, 6 steps): 8 s on 16 vCPUs (Intel Xeon).", "r²SCAN single point with band energies, 3 runs (24 atoms, spin-polarised): from 12 s (16 k-points, bands at 10 k-points) to 38 s (128 k-points, bands at 16 k-points) on 16 vCPUs, summing to 75 s.", "r²SCAN+SOC single point with band energies (24 atoms, 16 k-points, bands at 10 k-points): 41 s on 16 vCPUs (Intel Xeon).", "Together these used 63 vCPU-minutes."]}}